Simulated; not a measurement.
{"formula": "Ti2MnRh3", "space_group": "Cmmm", "property": "magnetocrystalline anisotropy and orbital moments", "method": {"name": "r²SCAN with spin–orbit coupling, in the projected form, by second variation, summed by tetrahedra", "program": "dft", "known_error": "On 20 ferromagnetic metals in our tests, given their measured structures and orders, it had the measured easy direction for 16 and the anisotropy constant within a factor of two for 10, but another order can reverse its sign. r²SCAN has no unique form for spins that can tilt. On 60 random magnets with small cells, in the DFT code but with smearing, older PAW data and coarser k-meshes, the spin–orbit part in its multicollinear form, which we trust less, differed from the projected form's by a median of 21%, and had the other sign for 6. In the projected form, second variation came within 10% of self-consistent runs for 56 of the 58 of those that had both."}, "notes": ["The anisotropy is for 0 K, and includes the dipolar energy. We haven't tested the orbital moments against measurements.", "An element's sites are numbered as they come in the structure.", "The remaining notes are on the crystal's structure and ground state.", "r²SCAN can give a metal moments that are too large, or that the real one lacks, and can choose the wrong order."], "caution": "Some of these results are doubtful; see the notes after them.", "structure": {"cell": {"a": 4.222, "b": 12.599, "c": 3.261}, "sites": [["Ti", "4i", 0, 0.3378, 0], ["Mn", "2a", 0, 0, 0], ["Rh", "2c", 0.5, 0, 0.5], ["Rh", "4j", 0, 0.1701, 0.5]], "relaxed_in": "r²SCAN", "starting_structure": "a calculated one from the Alexandria database"}, "values": {"anisotropy_constant_MJ_per_m3": 0.048, "anisotropy_energy_meV_per_magnetic_atom": 0.026, "easy_axis": "c", "hard_axis": "a", "direction_is_clear_of_the_k_point_error": false, "spin_magnetisation_T": 0.6, "orbital_moments_μB": {"spins along c": {"Ti": -0.006, "Mn": 0.015, "Rh1": 0.022, "Rh2": 0.013}, "spins along b": {"Ti": -0.008, "Mn": 0.014, "Rh1": 0.017, "Rh2": 0.012}}}, "ground_state": {"method": "r²SCAN", "program": "dft", "energy_above_hull_meV_per_atom": 12, "magnetic_order": "ferromagnetic"}, "notes_on_the_results": {"notes": ["Spin–orbit coupling is added to the collinear state by second variation. In r²SCAN the spin moments within atomic spheres are Ti −0.10, Mn 3.95, Rh1 0.34, Rh2 0.22 μB. The magnetic atoms are taken to be those of Mn.", "The easiest direction comes out as c. Spins along b cost 0.0261 meV per magnetic atom more, and along a, the hardest, 0.0603. The barrier between the first two is K = 0.048 MJ/m³, to within about 0.029 from the k-points and how they are summed. K is too near its error, so which direction is easier isn't settled.", "In meV per magnetic atom, the energy along b less that along c is made of −0.065 from spin–orbit coupling in second variation with smearing, +0.000 from removing the smearing and +0.092 from the dipolar fields between the atoms (without a sample's shape). Half the change in each element's spin–orbit energy is Ti −0.007, Mn +0.003, Rh −0.062. That splits what two elements cause together equally between them, and would add up to the first part if second order were exact.", "Orbital moments are means over a site's atoms, projected on orthogonalised (Löwdin) atomic orbitals, in second variation, and positive where parallel to the atom's spin.", "The anisotropy field 2|K|/M would be 0.202 T and the hardness 0.41, but no field, magnetic hardness or energy product is given as a value, since K's sign isn't settled.", "The dipolar part is summed over the spin density of the run without spin–orbit coupling. It leaves out each atom's field on itself, taking an atom to be all the points that lie nearest to it.", "In its projected form, r²SCAN sees the spin density only along the direction that is being tested, so a tilt of the spins away from that direction has no exchange field.", "The finest k-mesh has 3,888 points. The directions' energies are summed on it by tetrahedra, which have no smearing but converge more slowly with the k-mesh. The density, the spin and orbital moments and the elements' shares have a Gaussian smearing of 0.1 eV. The PAW data and the cutoff, of 528 eV, are the defaults of the DFT code."]}, "run_times": {"this_property": ["r²SCAN single point (6 atoms, 486 k-points, spin-polarised): 25 s on 4 vCPUs (Intel Xeon).", "NumPy and SciPy, dipolar sum over the spin density: 4 s on 4 vCPUs (Intel Xeon).", "r²SCAN single point with force-theorem magnetic anisotropy, continued from the converged state (6 atoms, 486 k-points, 3,888-point k-mesh for the non-self-consistent bands, spin-polarised): 3.8 min on 4 vCPUs (Intel Xeon).", "Together these used 17 vCPU-minutes."]}}